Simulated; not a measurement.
{"material": "amorphous SiO₂/largely crystalline HfO₂ with an oxide layer of 50% Be and 50% C, at 3.6×10¹⁴ cations/cm²", "family": "thinner and thicker dipole layers between amorphous silica and largely crystalline hafnia", "design": {"dopant": "Be", "codopant": "C", "share": 50, "cations": 4}, "added_cations_1e14_per_cm2": {"Be": 1.81, "C": 1.81}, "method": "Learned potentials made this structure. NEP89 quenched the two films, and PET-MAD relaxed them, and then, with every mass set to 25 u, melted the middle of the stack at 5000 K, held it at 3200 K for 4.5 ps, cooled it to 1400 K in 9 ps and then to 100 K, and relaxed it. r²SCAN at 500 eV (PAW, Γ point, dipole correction) then relaxed it for up to 12 steps, towards 0.12 eV/Å. Atoms tagged 0 stayed where the potentials put them, and those tagged 2 moved as one body. The undoped stacks' and crystalline oxides' values were calculated beforehand in the DFT code, with the same PAW files. A threshold shift is the vacuum step of a blank, which is the same stack with a layer of HfO₂, less this stack's. In trials with C alone, at eight cations a cell, no chain of bonds joined the silica to the hafnia in 12 of 16 cells. The shift of such a cell is that of two separate faces with the oxide between them, and not of a bonded gate stack. About half of the carbon was free CO₂. The blank's layer has as many cations as this one. What HSE06 adds to the blank is taken from a blank with eight. No cell was tested for whether bonds still join the silica to the hafnia.", "check_against_measurements": "At this dose the method failed its check. With La, Al and Y, mean shifts from the blank were 0.165 V off, where predicting no shift gives 0.166, though the three came out in the measured order. From the stack with no layer, which wasn't the check's zero, they were 0.05 V off. The measured values were interpolated or scaled from other doses, and the other elements and quantities are unchecked at this one. No measured shift was compared for Be. No measured shift was compared for C.", "limits": "There is no silicon channel, gate metal or fixed charge, and the layer was put at the interface by hand. The potentials have no explicit long-range electrostatics. PET-MAD's energies favour large dipoles more than r²SCAN's do, so it probably exaggerates differences between layers. The slab's free faces can set its gap. The melt's height is fixed by an assumed volume for each oxide, which the added thickness mostly repeats.", "note": "This is one small glass. Its step scatters from glass to glass by 0.6 to 1.2 V, depending on the layer, so only the mean of many is a prediction. A state's shares are as the DFT code divides it among the atoms, and another division would give other shares.", "zero_of_the_shifts": "The blank only adds HfO₂ to HfO₂, which should shift nothing, yet its vacuum step lies 0.21 ± 0.05 V from that of the stack with no layer, for an unknown cause. So the zero of these shifts is unsure by about that much, and those from the blank were mostly more negative than the measured ones. This layer's mean shift is negative from the blank and positive from the stack with no layer, so the calculation doesn't show which way it moves a threshold.", "threshold_shift_of_all_cells_V": {"mean": -0.078, "standard_error": 0.097, "cells": 120, "mean_from_the_stack_with_no_layer": 0.145}, "r2SCAN": {"vacuum_step_hafnia_less_silica_eV": -0.967, "slab_gap_eV": 4.242, "highest_filled_state_shares": {"O": 0.96, "Si": 0.0, "Hf": 0.04, "C": 0.0, "Be": 0.0}, "lowest_empty_state_shares": {"O": 0.44, "Si": 0.0, "Hf": 0.55, "C": 0.01, "Be": 0.01}, "threshold_shift_V": -1.349, "largest_force_left_eV_per_angstrom": 0.091, "dopants": {"Be": {"effective_coordination_number": 2.68, "oxygen_bond_angstrom": 1.536, "share_of_its_oxygens_on_Si": 0.4, "share_of_its_oxygens_on_Hf": 0.4}, "C": {"effective_coordination_number": 2.5, "oxygen_bond_angstrom": 1.221, "share_of_its_oxygens_on_Si": 0.0, "share_of_its_oxygens_on_Hf": 0.4}}, "Si_O_Si_bridges": 43, "oxygens_on_one_Si": 10, "O_O_bonds": 0}, "structure_from_the_learned_potentials": {"cell_angstrom": [10.5, 10.5, 28.0], "elements": "O O Si O Si O O O O O Si Si O O O O O O O Si O O Si O O O O O Si O O O O Si O Si O Si O O Si O O O Si O O O Si O Si Si Si Si Si O O O O O O O O O Si Si Si Si O Si O Si Hf O O O Hf Hf O O O O O O Hf Hf O O O O O O O O O O O O O O O Hf Hf O O Hf Hf O O Hf Hf O O O Hf O O Hf Hf Hf O Hf O O O O O Hf O O Hf Hf O Hf O O O O Hf Hf O O Hf Hf O C Be O Be O C O O O", "tags": "0001001101111000001110110011010100000101011001001011111111001111100000001122122121212221211112212222221121111222212211221121211222112111121211121111111111", "positions_angstrom": [[3.497, 2.172, 6.363], [4.709, 10.22, 8.69], [0.591, 2.062, 8.725], [7.332, 2.482, 8.921], [2.102, 1.363, 6.373], [1.678, 7.81, 5.265], [0.938, 2.154, 10.277], [3.893, 3.363, 11.825], [9.574, 1.588, 8.381], [6.724, 9.41, 11.513], [7.2, 3.896, 9.599], [9.479, 4.772, 11.393], [6.184, 4.017, 10.832], [1.025, 2.388, 5.708], [9.637, 4.157, 6.456], [4.038, 8.484, 5.917], [7.383, 0.137, 8.332], [5.687, 0.768, 6.523], [4.741, 7.685, 10.946], [4.733, 4.558, 11.247], [10.196, 5.995, 10.548], [10.448, 8.305, 8.998], [4.679, 1.022, 9.706], [8.703, 4.063, 10.165], [1.365, 6.654, 7.646], [8.922, 6.267, 8.077], [8.312, 7.66, 10.46], [2.327, 7.668, 9.906], [2.509, 8.99, 6.023], [6.814, 7.267, 12.719], [2.26, 10.498, 5.498], [3.502, 1.007, 10.827], [4.19, 7.248, 8.294], [8.236, 1.189, 9.2], [9.948, 6.637, 5.73], [6.011, 10.142, 7.664], [7.526, 5.428, 6.036], [3.801, 6.992, 9.822], [5.747, 3.474, 6.438], [4.315, 7.828, 13.594], [4.978, 2.168, 6.978], [8.43, 5.076, 12.553], [0.019, 3.664, 12.188], [4.911, 2.234, 8.621], [9.001, 5.64, 6.585], [0.136, 7.548, 15.15], [5.216, 6.1, 6.398], [1.629, 1.094, 7.922], [0.708, 2.135, 11.86], [0.963, 3.523, 8.085], [5.18, 7.213, 12.427], [9.462, 7.032, 9.468], [7.069, 0.469, 11.56], [3.604, 1.837, 12.276], [9.828, 6.134, 15.478], [3.895, 5.398, 10.145], [5.11, 5.559, 12.486], [2.052, 1.965, 12.757], [6.573, 4.87, 8.491], [2.074, 9.091, 7.576], [4.608, 1.36, 13.456], [5.912, 1.212, 10.758], [8.916, 8.974, 12.884], [1.713, 2.591, 16.002], [7.846, 8.292, 11.904], [6.244, 4.941, 6.884], [4.938, 7.596, 6.926], [1.471, 7.997, 8.571], [6.199, 8.6, 7.198], [1.042, 6.544, 6.047], [1.518, 5.007, 5.763], [0.704, 3.779, 6.483], [0.935, 8.917, 16.27], [6.56, 9.295, 17.999], [6.334, 6.574, 20.92], [9.834, 4.051, 20.73], [8.03, 10.301, 17.303], [8.083, 5.459, 21.212], [8.079, 9.338, 22.665], [9.908, 6.076, 17.098], [6.333, 4.05, 20.728], [9.499, 8.991, 17.43], [2.833, 6.574, 20.921], [10.06, 2.275, 14.441], [4.583, 5.46, 21.212], [1.082, 0.211, 21.197], [8.086, 6.899, 22.732], [1.264, 8.329, 18.188], [9.832, 1.331, 20.912], [5.399, 9.488, 15.636], [6.221, 3.836, 17.905], [5.885, 6.89, 17.034], [6.726, 3.261, 14.579], [4.58, 9.339, 22.669], [4.583, 6.898, 22.735], [0.364, 0.13, 15.356], [6.33, 9.302, 20.716], [4.581, 4.085, 22.681], [9.833, 6.577, 20.91], [4.581, 1.643, 22.726], [9.833, 9.305, 20.714], [6.334, 8.049, 22.302], [4.912, 5.015, 17.032], [3.258, 6.338, 16.848], [2.833, 9.3, 20.715], [9.964, 7.193, 18.656], [6.964, 5.163, 14.002], [3.707, 3.278, 16.697], [4.74, 0.815, 19.076], [1.082, 5.459, 21.21], [9.833, 8.047, 22.297], [1.084, 4.085, 22.682], [1.082, 1.643, 22.728], [5.274, 5.617, 15.099], [2.833, 8.048, 22.302], [2.832, 1.326, 20.91], [10.318, 0.893, 12.249], [6.227, 1.393, 14.748], [9.833, 2.793, 22.31], [6.332, 2.792, 22.308], [0.016, 4.942, 14.681], [9.392, 0.251, 13.831], [8.081, 4.085, 22.684], [7.991, 1.045, 18.88], [2.831, 4.05, 20.726], [1.092, 6.002, 19.179], [4.616, 5.907, 19.079], [4.581, 0.21, 21.196], [1.078, 6.898, 22.732], [6.332, 1.326, 20.914], [6.262, 2.098, 18.774], [4.544, 10.175, 17.345], [8.082, 1.643, 22.73], [4.498, 7.681, 15.578], [8.228, 6.109, 15.111], [6.071, 1.234, 16.876], [8.03, 6.817, 19.143], [1.081, 9.338, 22.668], [2.789, 7.034, 18.658], [8.082, 0.213, 21.196], [8.018, 0.412, 15.385], [2.941, 8.92, 16.141], [6.153, 7.528, 18.877], [2.832, 2.792, 22.306], [3.168, 1.107, 16.722], [2.87, 2.336, 16.481], [10.279, 3.7, 13.941], [7.425, 0.954, 13.056], [0.648, 1.694, 15.33], [1.486, 9.01, 12.985], [1.578, 7.868, 12.796], [1.681, 6.733, 12.609], [8.423, 0.731, 10.697], [4.221, 8.525, 18.532]]}, "structure_after_r2SCAN": {"cell_angstrom": [10.5, 10.5, 28.0], "elements": "O O Si O Si O O O O O Si Si O O O O O O O Si O O Si O O O O O Si O O O O Si O Si O Si O O Si O O O Si O O O Si O Si Si Si Si Si O O O O O O O O O Si Si Si Si O Si O Si Hf O O O Hf Hf O O O O O O Hf Hf O O O O O O O O O O O O O O O Hf Hf O O Hf Hf O O Hf Hf O O O Hf O O Hf Hf Hf O Hf O O O O O Hf O O Hf Hf O Hf O O O O Hf Hf O O Hf Hf O C Be O Be O C O O O", "tags": "0001001101111000001110110011010100000101011001001011111111001111100000001122122121212221211112212222221121111222212211221121211222112111121211121111111111", "positions_angstrom": [[3.497, 2.172, 6.363], [4.709, 10.22, 8.69], [0.591, 2.062, 8.725], [7.331, 2.488, 8.953], [2.102, 1.363, 6.373], [1.678, 7.81, 5.265], [0.922, 2.192, 10.274], [3.861, 3.392, 11.805], [9.574, 1.588, 8.381], [6.674, 9.43, 11.493], [7.185, 3.907, 9.617], [9.448, 4.822, 11.4], [6.164, 4.059, 10.844], [1.025, 2.388, 5.708], [9.637, 4.157, 6.456], [4.038, 8.484, 5.917], [7.383, 0.137, 8.332], [5.687, 0.768, 6.523], [4.752, 7.701, 10.903], [4.707, 4.591, 11.256], [10.168, 6.043, 10.564], [10.448, 8.305, 8.998], [4.648, 1.027, 9.696], [8.683, 4.102, 10.176], [1.365, 6.654, 7.646], [8.922, 6.267, 8.077], [8.29, 7.71, 10.426], [2.319, 7.67, 9.908], [2.509, 8.99, 6.023], [6.824, 7.28, 12.665], [2.26, 10.498, 5.498], [3.447, 1.034, 10.786], [4.19, 7.248, 8.294], [8.236, 1.189, 9.2], [9.948, 6.637, 5.73], [6.011, 10.142, 7.664], [7.526, 5.428, 6.036], [3.79, 6.997, 9.813], [5.747, 3.474, 6.438], [4.378, 8.0, 13.528], [4.978, 2.168, 6.978], [8.413, 5.065, 12.587], [0.028, 3.758, 12.163], [4.911, 2.234, 8.621], [9.001, 5.64, 6.585], [0.035, 7.735, 15.069], [5.216, 6.1, 6.398], [1.629, 1.094, 7.922], [0.672, 2.221, 11.854], [0.963, 3.523, 8.085], [5.192, 7.268, 12.391], [9.447, 7.056, 9.459], [7.017, 0.489, 11.543], [3.546, 1.866, 12.235], [9.757, 6.304, 15.427], [3.871, 5.408, 10.138], [5.056, 5.618, 12.486], [2.01, 2.022, 12.743], [6.573, 4.87, 8.491], [2.074, 9.091, 7.576], [4.539, 1.368, 13.395], [5.862, 1.238, 10.757], [8.87, 9.07, 12.85], [1.558, 2.826, 15.959], [7.831, 8.343, 11.87], [6.244, 4.941, 6.884], [4.938, 7.596, 6.926], [1.471, 7.997, 8.571], [6.199, 8.6, 7.198], [1.042, 6.544, 6.047], [1.518, 5.007, 5.763], [0.704, 3.779, 6.483], [0.868, 9.115, 16.168], [6.471, 9.616, 17.931], [6.223, 7.082, 20.873], [9.723, 4.559, 20.683], [7.98, 10.602, 17.308], [7.973, 5.967, 21.165], [7.969, 9.846, 22.619], [9.835, 6.31, 17.052], [6.223, 4.558, 20.682], [9.393, 9.229, 17.379], [2.723, 7.081, 20.875], [9.922, 2.449, 14.394], [4.472, 5.968, 21.165], [0.971, 0.719, 21.151], [7.976, 7.407, 22.685], [1.174, 8.642, 18.092], [9.722, 1.838, 20.865], [5.293, 9.877, 15.544], [6.101, 4.166, 17.83], [5.775, 7.226, 16.95], [6.591, 3.324, 14.517], [4.47, 9.847, 22.623], [4.473, 7.406, 22.688], [0.289, 0.327, 15.301], [6.22, 9.81, 20.67], [4.471, 4.593, 22.634], [9.723, 7.084, 20.863], [4.47, 2.151, 22.68], [9.723, 9.813, 20.668], [6.223, 8.556, 22.256], [4.764, 5.309, 16.962], [3.167, 6.679, 16.769], [2.723, 9.808, 20.669], [9.853, 7.483, 18.569], [6.895, 5.215, 14.009], [3.508, 3.617, 16.666], [4.631, 1.208, 19.009], [0.972, 5.967, 21.164], [9.723, 8.555, 22.25], [0.973, 4.593, 22.636], [0.972, 2.15, 22.682], [5.236, 5.814, 15.077], [2.723, 8.556, 22.256], [2.722, 1.834, 20.864], [10.254, 1.0, 12.242], [6.118, 1.419, 14.715], [9.723, 3.3, 22.263], [6.222, 3.3, 22.262], [-0.028, 5.111, 14.652], [9.298, 0.371, 13.798], [7.971, 4.593, 22.638], [7.915, 1.375, 18.866], [2.721, 4.557, 20.68], [1.005, 6.363, 19.122], [4.518, 6.283, 19.014], [4.471, 0.718, 21.15], [0.968, 7.406, 22.686], [6.222, 1.834, 20.867], [6.189, 2.443, 18.701], [4.471, 10.519, 17.33], [7.972, 2.151, 22.684], [4.442, 7.998, 15.516], [8.154, 6.22, 15.084], [6.039, 1.514, 16.854], [7.917, 7.094, 19.065], [0.971, 9.846, 22.622], [2.695, 7.377, 18.595], [7.972, 0.721, 21.15], [7.952, 0.558, 15.371], [2.858, 9.193, 16.024], [6.056, 7.852, 18.792], [2.722, 3.3, 22.26], [3.114, 1.42, 16.626], [2.73, 2.633, 16.422], [10.174, 3.872, 13.906], [7.352, 1.007, 13.029], [0.518, 1.892, 15.282], [1.524, 9.059, 12.911], [1.642, 7.909, 12.778], [1.78, 6.766, 12.646], [8.385, 0.72, 10.697], [4.121, 8.878, 18.479]]}, "run_times": ["melt and quench of 2 cells with the learned potential PET-MAD, 64 runs (154 atoms): 2,190 to 4,213 s each on 4 vCPUs (AMD EPYC, Intel Xeon).", "r²SCAN relaxation, 121 runs (154 atoms): 111 to 4,008 s each on 16 vCPUs (AMD EPYC, Intel Xeon).", "HSE06 single point, 4 runs (154 atoms): 328 to 388 s each on 16 vCPUs (AMD EPYC)."]}